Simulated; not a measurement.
{"formula": "Sr2SnSe5", "space_group": "P2_12_12", "property": "relaxed structure and ground state", "method": {"name": "r²SCAN0", "program": "dft", "in_general": "The crystal is relaxed with density functional theory in a plane-wave PAW code, using r²SCAN0, a hybrid of r²SCAN with a quarter of exact exchange, with spin. DFT starts from a learned potential's guess (PET-MAD or PET-OMat) where that lies near the starting structure, and from the starting structure too where the guess goes far. A few collinear magnetic orders are tried wherever a moment survives, and the relaxation keeps the starting symmetry unless such an order lowers it. All this is at 0 K, for perfectly ordered crystals, without zero-point energy, spin–orbit coupling, a Hubbard U or long-range dispersion forces. Here r²SCAN relaxes each crystal first and searches its magnetic orders. r²SCAN0 then relaxes it again on a coarser k-mesh, and its energy is corrected to the usual mesh by the change that r²SCAN shows between the two. In HSE06, where we tested it, that leaves an error of about 2 meV per atom in an insulator, and up to 20 in a metal. Where both functionals give a crystal no moments and a gap of over 0.15 eV, and r²SCAN shows that the coarser mesh displaces its structure, that is corrected in the same way.", "caveats": ["Here k is in the reciprocal axes of the conventional cell. r²SCAN0 is meant for wide gaps. In our tests, those that it put under 5 eV were 0.8 eV too wide on average."]}, "values": {"volume_Å3_per_atom": 27.53, "density_g_per_cm3": 5.19, "formation_energy_eV_per_atom": -1.431, "band_gap_eV": 2.82, "least_direct_gap_eV": 2.86, "magnetic_order": "none"}, "structure": {"cell": {"a": 12.099, "b": 16.708, "c": 8.717}, "sites": [["Sr", "4c", 0.1142, 0.1798, 0.2545], ["Sr", "4c", 0.1185, 0.1809, 0.7585], ["Sr", "4c", 0.2445, 0.4314, 0.2436], ["Sr", "4c", 0.2485, 0.4292, 0.7432], ["Sn", "4c", 0.0524, 0.6024, 0.5115], ["Sn", "4c", 0.0932, 0.6746, 0.9852], ["Se", "2a", 0, 0, 0.3529], ["Se", "2a", 0, 0, 0.8425], ["Se", "2b", 0, 0.5, 0.2879], ["Se", "2b", 0, 0.5, 0.7267], ["Se", "4c", 0.057, 0.8921, 0.5096], ["Se", "4c", 0.0604, 0.8944, 0.006], ["Se", "4c", 0.1159, 0.3276, 0.9963], ["Se", "4c", 0.1274, 0.3203, 0.4953], ["Se", "4c", 0.1269, 0.7349, 0.7216], ["Se", "4c", 0.1338, 0.7511, 0.2259], ["Se", "4c", 0.2437, 0.0749, 0.5122], ["Se", "4c", 0.2448, 0.5712, 0.9886]], "relaxed_in": "r²SCAN0", "starting_structure": "a measured one from the Crystallography Open Database", "before_relaxation": {"space_group": "P2_12_12", "cell": {"a": 12.057, "b": 16.583, "c": 8.639}, "sites": [["Sr", "4c", 0.1148, 0.1787, 0.2545], ["Sr", "4c", 0.1172, 0.1793, 0.7584], ["Sr", "4c", 0.2457, 0.4294, 0.2415], ["Sr", "4c", 0.247, 0.4291, 0.7404], ["Sn", "4c", 0.053, 0.6034, 0.5], ["Sn", "4c", 0.0927, 0.674, 0.9855], ["Se", "2a", 0, 0, 0.3489], ["Se", "2a", 0, 0, 0.8433], ["Se", "2b", 0, 0.5, 0.273], ["Se", "2b", 0, 0.5, 0.7204], ["Se", "4c", 0.0579, 0.8914, 0.5117], ["Se", "4c", 0.061, 0.8933, 0.0115], ["Se", "4c", 0.1179, 0.3254, 0.9945], ["Se", "4c", 0.1279, 0.3186, 0.495], ["Se", "4c", 0.1309, 0.7389, 0.723], ["Se", "4c", 0.1333, 0.7482, 0.2344], ["Se", "4c", 0.2424, 0.0731, 0.5132], ["Se", "4c", 0.2454, 0.5698, 0.9876]]}}, "measured": ["Measured at an unlisted temperature: a = 12.057 Å, b = 16.583 Å and c = 8.639 Å (Assoud et al., Chemistry of Materials, 2004; COD 4000404). The relaxed volume is 2.0% larger. In the measured cell, the relaxed fractional coordinates put every atom within 0.13 Å of its measured place."], "notes_on_the_results": {"notes": ["Relaxed Sr₂SnSe₅: space group P2_12_12, 64 atoms in the primitive cell, 27.53 Å³ per atom, 5.19 g/cm³", "Neighbours: Sr1, Sr2 and Sr3 have 9 Se at 3.15 to 3.65 Å. Sr4 has 9 Se at 3.18 to 3.37 Å. Sn1 has 5 Se (4 at 2.52 to 2.67 and 1 at 3.01 Å). Sn2 has 4 Se at 2.51 to 2.54 Å [SnSe₄, with angles of 100 to 136°]. Se1 and Se2 have 2 Se at 2.36 to 2.38 Å (107 to 109° apart) and 4 Sr at 3.37 to 3.42 Å. Se3 and Se4 have 2 Sn at 2.62 to 2.67 Å (86 to 88° apart) and 2 Sr at 3.20 to 3.23 Å. Se5 and Se6 have 1 Se at 2.36 to 2.38 Å and 4 Sr at 3.23 to 3.31 Å. Se7, Se8, Se11 and Se12 have 1 Sn at 2.52 to 2.53 Å and 4 Sr at 3.15 to 3.34 Å. Se9 has 2 Sn at 2.54 and 3.01 Å and 3 Sr (1 at 3.27, 1 at 3.30 and 1 at 3.65 Å). Se10 has 1 Sn at 2.51 Å and 3 Sr (2 at 3.22 and 1 at 3.31 Å). The shortest Sn–Sn distance is 3.65 Å.", "Formation energy: −1.431 eV per atom, from fcc Sr (space group Fm-3m, ferromagnetic in the lowest state that our search found in r²SCAN0, unlike the real metal), grey Sn (space group Fd-3m) and trigonal Se (space group P3_121).", "Magnetism: no moments.", "r²SCAN had relaxed the crystal to 27.65 Å³ per atom.", "Band gap (r²SCAN0): 2.82 eV, indirect, from a point near k = (0.33, 0, 0) to Γ. At their nearest, the two edges' k-points lie 0.17 Å⁻¹ apart. The least direct gap is 2.86 eV, at Γ. On this structure r²SCAN's gap is 1.45 eV, and its least direct gap is 1.48 eV. Here k is in the reciprocal axes of the conventional cell. r²SCAN0 is meant for wide gaps. In our tests, those that it put under 5 eV were 0.8 eV too wide on average."]}, "run_times": {"this_calculation": ["The learned potential PET-MAD, first guess at the structure, which DFT may not use (64 atoms): 13 s on 4 vCPUs (AMD EPYC).", "r²SCAN single point, 3 runs (64 atoms): from 65 s (8 k-points, spin-polarised) to 1.9 min (45 k-points) on 16 vCPUs, summing to 4.8 min.", "r²SCAN single point (64 atoms, 2 k-points): 32 s on 4 vCPUs (Intel Xeon).", "r²SCAN relaxation (64 atoms, 8 k-points, 8 steps): 98 s on 16 vCPUs (AMD EPYC).", "r²SCAN0 relaxation (64 atoms, 2 k-points, 7 steps): 2.6 min on 32 vCPUs (Intel Xeon).", "r²SCAN single point with band energies, 2 runs (64 atoms, 8 k-points): 1.9 min (bands at 11 k-points) and 2.2 min (bands at 33 k-points) on 16 vCPUs.", "r²SCAN0 single point with band energies (64 atoms, 4 k-points, bands at 1 k-point): 3.8 min on 32 vCPUs (AMD EPYC).", "Together these used 6.2 vCPU-hours."]}}